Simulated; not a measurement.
{"formula": "RbNaTiO3", "space_group": "C2/c", "property": "Seebeck coefficient against doping and temperature", "of": {"carriers": "holes"}, "method": {"name": "Boltzmann equation at a constant relaxation time, on HSE06's bands with spin–orbit coupling, as our own script fitted them to its levels and r²SCAN's", "program": "The DFT code and BoltzTraP2 26.3.1", "known_error": "In our only tests with gaps over 1 eV in r²SCAN, on three oxides and TiCoSb, whose gaps reach 2.2 eV, it fell short of all 14 measured coefficients, typically by a third."}, "notes": ["BoltzTraP2 interpolated the bands from 291 k-points that symmetry leaves distinct, and misses further points near the edges by about 2 meV.", "Each mass is that of one parabolic band with as many holes and the same conductivity or Seebeck coefficient.", "While one sign of carrier conducts, the coefficient depends on how the relaxation time changes with energy, and not on its length. The second set of values has scattering in proportion to the density of states, which in doped crystals missed measurements by more, nearly always falling short, and sometimes had the wrong sign.", "Doping only moves the Fermi level in the static crystal's bands, which is crude at 10²¹ per cm³. Phonon drag and polarons are left out, and whether the crystal can be so doped or so heated isn't calculated.", "The remaining notes are on the crystal's structure and ground state.", "In a wide-gap oxide of Ti, V, Nb, Ta, Mo or W, the gap in r²SCAN is typically 0 to 15% below the measured edge of absorption, by our tests."], "caution": "Some of these results are doubtful; see the notes after them.", "values": {"net_doping_per_cm3": [1e+18, 1e+19, 1e+20, 1e+21], "seebeck_coefficient_microvolt_per_K": {"300 K": [734, 536, 341, 164], "600 K": [833, 635, 438, 245], "900 K": [880, 682, 483, 287]}, "seebeck_coefficient_with_scattering_by_density_of_states_microvolt_per_K": {"300 K": [638, 441, 251, 108], "600 K": [768, 569, 373, 192], "900 K": [832, 634, 436, 245]}, "seebeck_coefficient_by_axis_microvolt_per_K": {"best conducting": {"300 K": [728, 530, 334, 152], "600 K": [820, 622, 424, 232], "900 K": [868, 670, 472, 276]}, "second": {"300 K": [801, 604, 413, 243], "600 K": [888, 690, 492, 292], "900 K": [913, 715, 516, 316]}, "third": {"300 K": [666, 468, 271, 91], "600 K": [780, 582, 385, 204], "900 K": [857, 659, 462, 273]}}, "conductivity_over_relaxation_time_1e18_per_ohm_m_s": {"300 K": [0.0089, 0.089, 0.88, 8.1], "600 K": [0.0074, 0.074, 0.74, 7.1], "900 K": [0.0066, 0.066, 0.66, 6.5]}, "conductivity_over_relaxation_time_by_axis_1e18_per_ohm_m_s": {"best conducting": {"300 K": [0.022, 0.22, 2.2, 20], "600 K": [0.017, 0.17, 1.7, 16], "900 K": [0.014, 0.14, 1.4, 14]}, "second": {"300 K": [0.0033, 0.033, 0.33, 3.8], "600 K": [0.0047, 0.047, 0.48, 5.0], "900 K": [0.0052, 0.052, 0.52, 5.3]}, "third": {"300 K": [0.0016, 0.015, 0.15, 0.92], "600 K": [0.00076, 0.0076, 0.074, 0.62], "900 K": [0.00056, 0.0056, 0.056, 0.52]}}, "fermi_level_below_the_valence_band_top_eV": {"300 K": [-0.15, -0.09, -0.03, 0.05], "600 K": [-0.37, -0.25, -0.13, 0.0], "900 K": [-0.61, -0.43, -0.25, -0.06]}, "conductivity_mass_in_electron_masses": {"300 K": [3.2, 3.2, 3.2, 3.5], "600 K": [3.8, 3.8, 3.8, 3.9], "900 K": [4.3, 4.3, 4.3, 4.4]}, "seebeck_mass_in_electron_masses": {"300 K": [6.4, 6.4, 6.5, 7.0], "600 K": [7.0, 7.0, 7.0, 7.0], "900 K": [6.6, 6.6, 6.6, 6.6]}, "highest_power_factor_over_relaxation_time_1e10_W_per_m_K2_s": {"300 K": 22, "600 K": 43, "900 K": 53}, "doping_at_that_power_factor_per_cm3": {"300 K": 1e+21, "600 K": 1e+21, "900 K": 1e+21}, "seebeck_coefficient_at_that_power_factor_microvolt_per_K": {"300 K": 164, "600 K": 245, "900 K": 287}, "gap_of_these_bands_eV": 5.32}, "structure": {"cell": {"a": 5.879, "b": 10.965, "c": 5.54, "beta": 92.3}, "sites": [["Rb", "4e", 0, 0.2326, 0.25], ["Na", "4e", 0, 0.9244, 0.25], ["Ti", "4e", 0, 0.5517, 0.25], ["O", "4e", 0, 0.7118, 0.25], ["O", "8f", 0.2146, 0.4924, 0.4985]], "relaxed_in": "r²SCAN", "starting_structure": "a calculated one from the Materials Project"}, "ground_state": {"method": "r²SCAN", "program": "dft", "energy_above_hull_meV_per_atom": 0, "magnetic_order": "none"}, "notes_on_the_results": {"notes": ["The bands are r²SCAN's, corrected by a fit to HSE06's own levels at 42 k-points. Near the edges the fit misses a point that is left out of it by about 2 meV, on average.", "The bands have a gap of 5.32 eV, against a gap of 4.07 eV in r²SCAN with spin–orbit coupling.", "Within 0.3 eV of their top, the valence bands have maxima at the zone-boundary point k = (0, 1, 0) (one valley), at a point near k = (0.06, 1, −0.08) (2 valleys, 0.13 eV lower), at the zone-boundary point k = (0, 1, 0) (one valley, 0.15 eV lower) and at Γ (one valley, 0.20 eV lower). Here k is in the reciprocal axes of the conventional cell. Valleys with a barrier of under 15 meV between them count as one.", "The values without an axis are for grains of all orientations side by side. In so low a symmetry the axes are the conductivity's principal ones, which are found anew at each doping and temperature. It can conduct under 5% as well along the third as it does at best, so the coefficient there is of little use.", "The highest power factor is sought among the dopings of 10¹⁷ to 10²¹ per cm³ that give the coefficient the carriers' own sign, and leave the Fermi level within 0.5 eV of the gap. At 300, 600 and 900 K it is still rising at one of those limits."]}, "run_times": {"this_property": ["r²SCAN+SOC single point with band energies, 5 runs (12 atoms, 60 k-points): from 7 s (bands at 10 k-points) to 24 s (bands at 125 k-points) on 16 vCPUs, summing to 75 s.", "Gaussian-process model of a hybrid's correction to the bands, 3 runs: 2 s each on 4 vCPUs (AMD EPYC), summing to 6 s.", "HSE06+SOC single point with band energies, 2 runs (12 atoms, 3×3×3 k-mesh, light settings): 46 s (bands at 14 k-points) and 57 s (bands at 18 k-points) on 16 vCPUs (AMD EPYC).", "BoltzTraP2, band interpolation and Boltzmann transport (12 atoms, 11 bands, 291 irreducible k-points): 7 s on 4 vCPUs (AMD EPYC).", "BoltzTraP2, band interpolation and search for valleys (12 atoms, 11 bands, 291 irreducible k-points): 2 s on 4 vCPUs (AMD EPYC).", "Together these used 48 vCPU-minutes."]}}